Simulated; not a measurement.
{"step": "Al(CH3)(Cp)* → Al(Cp)* + CH3*", "abbreviations": {"Cp": "cyclopentadienyl, C5H5"}, "face": "Ni₂Al₃(10-11)", "about": "Part of a network of reactions for the thermal atomic layer deposition of Ni2Al3 on itself. The slab was cut from the crystal at rev-vdW-DF2's lattice (a = 4.023, c = 4.895 Å), and is 8.5 Å thick, with its lowest 56% of atoms held and Al outermost. In rev-vdW-DF2 it had the lowest surface energy of 27 endings of 9 low-index faces that aren't polar, each in its smallest cell, at chemical potentials midway between those of the film's equilibria with its two neighbouring solids. In rev-vdW-DF2's tests of this slab with Cl, CO and an adatom, a finer k-mesh than the energies' moved an energy of adsorption by up to 0.01 eV (0.9%), a wider cell (where the site was the same) by 0.01 eV (0.9%), and more held layers by 0.04 eV (2.9%), where the percentages are of those energies' mean size.", "method": "Plane-wave PAW DFT in our DFT code. rev-vdW-DF2 made the structures and vibrations, from starts that learned potentials proposed, and r²SCAN+rVV10, optB88-vdW and RPBE are single points on those structures. optB88-vdW is close kin to rev-vdW-DF2, so their agreement shows little, and RPBE has no dispersion, so it binds large fragments too weakly. A star marks what is adsorbed. Each fragment is alone in its cell on a clean face, where a film that grows is crowded and rough. Energies are electronic, with no zero-point energy unless they say so. The slab is Al60Ni30, with its lowest 50 atoms held, in a cell of 1.21 nm² by 25 Å, with a dipole correction. Its k-mesh is 2×2 shifted for structures and 3×3 for energies, which are extrapolated from a Gaussian smearing of 0.2 eV. Each energy had a search for lower electronic states. rev-vdW-DF2's also tested for a magnet, and the other methods have spin only where it found one. Wavenumbers are with the slab held still, so by the reduced mass the stretch of a bond to one of its atoms is too low, by up to about half where that atom is much the lighter. Reactants and products are each at their lowest found, and apart, from runs that aren't among those timed here. Atoms count as bonded within 1.22 times the sum of their covalent radii plus 0.1 Å, and hollows of different stacking aren't told apart.", "search": "The learned potential PET-MAD began 18 scans and 40 guesses with the bonds half made, and refined the lowest, which it also tried at 24 other places. Another learned potential climbed from 32 copies of the lowest tops. DFT tried 3 of the lowest paths, and a lower one may exist. Moves between sites and conformers are taken to be faster than the step. One calculator jumped between all these structures, which is the likely cause of any warning on its trajectory's energy.", "known_errors": ["Against 15 barriers of small molecules on Ru, Rh, Ir and NiAl, derived from measurements (three are those of functionals that match molecular beams, one of them RPBE), the mean absolute error was 0.41 eV (46% of the mean size) in rev-vdW-DF2, 0.50 (55%) in r²SCAN+rVV10, 0.35 (39%) in optB88-vdW and 0.16 (18%) in RPBE. On average rev-vdW-DF2 put the 7 from the gas 0.56 eV (77%) too low, the 5 splittings on the surface 0.29 eV (31%) too low and the 3 recombinations 0.28 eV (22%) too high. In rev-vdW-DF2, 29 differences between them of over 0.2 eV (0.87 on average) were 58% off, and 86% had the right sign. So rev-vdW-DF2 missed our pass mark (0.2 eV and 25%, with differences under 50% off and 85% right in sign). RPBE met it. Trends between faces are barely tested. No measured case had a halogen, a precursor or a large ligand, or was on Mo or a silicide.", "In all 26 whole reactions that were checked against tabulated enthalpies (of metal halides, carbonyls and RuO₄), all four methods put the way from the gaseous precursor to the film too far uphill, by a mean 1.6 to 1.9 eV a molecule (47% to 57% of the mean size). Their spread doesn't show this error, and how it's shared among the steps is unknown.", "A random 162 steps were searched again on PET-MAD alone, about three times as hard and from another seed. In rev-vdW-DF2 its top was over 0.1 eV lower (about 14% of a typical barrier) in 24, and that much higher in 11. Only 10 of the lower ones were converged saddles that lead to the products, and those were at most 0.5 eV lower.", "As a test of the program alone, VASP made r²SCAN+rVV10 single points on the same structures for 1099 steps of smaller fragments without spin. Its barriers differed from our DFT code's by a mean 0.004 eV (0.6% of their mean size), and by at most 0.03."], "outcome": "The top is a saddle that was converged on DFT's forces, with a negative curvature along its mode. DFT relaxations from its two sides gave the structures before and after it. Those could stop at 0.05 eV/Å, so either may be a shelf and no true minimum.", "top_above_the_reactants_eV": {"rev-vdW-DF2": 0.4, "r²SCAN+rVV10": 0.44, "optB88-vdW": 0.4, "RPBE": 0.07, "range": "0.37 eV, 113% of their mean size (0.04 eV without RPBE)"}, "reaction_energy_eV": {"rev-vdW-DF2": -0.36, "r²SCAN+rVV10": -0.33, "optB88-vdW": -0.36, "RPBE": -0.99, "range": "0.66 eV, 129% of their mean size (0.03 eV without RPBE)", "signs": "agree"}, "rates": {"about": "By transition-state theory, at kT/h over the highest in free energy of the top and the two sides, with no tunnelling, diffusion or count of equivalent paths. Where two fragments meet, a constant is per site, and is to be multiplied by both coverages. The adsorbate's atoms vibrate harmonically on a rigid slab, with imaginary modes and those under 50 cm⁻¹ raised to that, which understates the entropy of what is loosely bound.", "°C": [200, 300, 400], "forward": {"rev-vdW-DF2_zero_point_change_to_the_top_eV": 0.04, "rev-vdW-DF2_prefactor_over_the_top_at_300_°C_per_s": "1.7e+14", "log10_rate_constant_per_s": {"rev-vdW-DF2": [9.5, 10.3, 11.0], "r²SCAN+rVV10": [9.0, 10.0, 10.6], "optB88-vdW": [9.5, 10.4, 11.0], "RPBE": [12.9, 13.1, 13.1], "range": [3.9, 3.1, 2.5], "range_without_RPBE": [0.5, 0.4, 0.4]}}, "backward": {"rev-vdW-DF2_zero_point_change_to_the_top_eV": -0.03, "rev-vdW-DF2_prefactor_over_the_top_at_300_°C_per_s": "1.3e+12", "log10_rate_constant_per_s": {"rev-vdW-DF2": [4.2, 5.6, 6.6], "r²SCAN+rVV10": [4.1, 5.5, 6.5], "optB88-vdW": [4.3, 5.7, 6.6], "RPBE": [1.0, 2.8, 4.1], "range": [3.3, 2.9, 2.5], "range_without_RPBE": [0.2, 0.2, 0.1]}}}, "in_rev-vdW-DF2": {"apart": {"Al(CH3)(Cp)*": "Al to 4 Al; C to 1 Al (×3)", "Al(Cp)*": "Al to 4 Al", "CH3*": "C to 1 Al"}, "along_the_path": {"before": {"eV_against_the_top_on_the_structures_mesh": -0.13, "parting_Al1–C2_Å": 2.1, "bonded": "Al to 4 Al; C to 1 Al"}, "top": {"eV_against_the_top_on_the_structures_mesh": 0.0, "parting_Al1–C2_Å": 2.59, "bonded": "Al to 4 Al; C to 1 Al"}, "after": {"eV_against_the_top_on_the_structures_mesh": -0.06, "parting_Al1–C2_Å": 3.18, "bonded": "Al to 4 Al; C to 1 Al"}}, "at_the_top": {"bonds_to_the_slab_Å": {"Al1–Al(s)": [2.59, 2.69, 2.7, 2.73], "C2–Al(s)": [2.09]}, "own_bonds_Å": {"Al1–C6": 2.15, "C6–C8": 1.42, "C8–C10": 1.41, "C10–C12": 1.41, "Al1–C14": 2.23, "C6–C14": 1.46, "C12–C14": 1.41}, "bader_charge_e": -0.78, "bader_charges_e": {"Al1": 0.74, "C2": -0.77, "C6": -0.38, "C8": -0.08, "C10": -0.08, "C12": -0.07, "C14": -0.31}, "work_function_eV": {"clean": 3.87, "with_it": 3.9}, "largest_move_of_a_slab_atom_Å": 0.45, "wavenumbers_cm-1": "58i 18 52 78 95 105 124 133 145 153 212 392 420 517 562 595 627 726 747 779 822 827 831 879 976 1005 1052 1052 1110 1158 1240 1326 1344 1380 1397 1419 1432 2891 2952 2999 3104 3111 3122 3128 3136", "structure_Å": "Al1 0.00 0.00 1.90; C2 1.29 2.21 2.35; H3 2.11 2.94 2.32; H4 1.65 1.44 3.05; H5 0.42 2.72 2.79; C6 -0.71 -0.01 3.94; H7 -0.74 1.01 4.31; C8 -1.84 -0.85 3.69; H9 -2.86 -0.51 3.61; C10 -1.38 -2.16 3.49; H11 -2.00 -3.02 3.25; C12 0.03 -2.18 3.64; H13 0.68 -3.04 3.51; C14 0.47 -0.87 3.91; H15 1.47 -0.57 4.21; Al(s) -1.56 1.12 0.02; Al(s) 1.75 -0.86 0.03; Al(s) 1.13 1.88 0.29; Al(s) -0.93 -1.59 0.09"}}, "run_times": ["a search for a fragment's poses with the learned potential PET-MAD (105 atoms): 1,024 s on 16 vCPUs (AMD EPYC).", "a search for a step's saddles with the learned potential PET-MAD (105 atoms): 1,813 s on 16 vCPUs (Intel Xeon).", "rev-vdW-DF2 search for a saddle and its ends in our DFT code, with the learned potential PET-MAD choosing the steps, 2 runs (105 atoms): 717 to 1,876 s each on 16 vCPUs (Intel Xeon).", "rev-vdW-DF2 relaxation of a slab in our DFT code (90 atoms): 31 s on 16 vCPUs (AMD EPYC).", "rev-vdW-DF2 single point on a slab in our DFT code, with a search for lower electronic states, 3 runs (90 to 105 atoms): 43 to 650 s each on 16 vCPUs (Intel Xeon).", "r²SCAN+rVV10 single point on a slab in our DFT code, with a search for lower electronic states, 2 runs (90 to 105 atoms): 135 to 190 s each on 16 vCPUs (AMD EPYC, Intel Xeon).", "optB88-vdW single point on a slab in our DFT code, with a search for lower electronic states, 2 runs (90 to 105 atoms): 32 to 74 s each on 16 vCPUs (AMD EPYC, Intel Xeon).", "RPBE single point on a slab in our DFT code, with a search for lower electronic states, 2 runs (90 to 105 atoms): 42 to 68 s each on 16 vCPUs (AMD EPYC, Intel Xeon).", "searches for saddles and their ends with a learned potential, and not DFT (105 atoms): 46 s on one shared H100.", "rev-vdW-DF2 force constants of an adsorbate by finite differences in our DFT code, 3 runs (105 atoms): 417 to 584 s each on 16 vCPUs (AMD EPYC, Intel Xeon)."]}